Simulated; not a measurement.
{"material": "amorphous SiO₂/largely crystalline HfO₂ with an oxide layer of Zr", "family": "dipole layers between amorphous silica and largely crystalline hafnia", "design": {"dopant": "Zr", "codopant": null, "share": 50}, "added_cations_1e14_per_cm2": {"Zr": 7.26}, "method": "Learned potentials made this structure. NEP89 quenched the two films, and PET-MAD relaxed them, and then, with every mass set to 25 u, melted the middle of the stack at 5000 K, held it at 3200 K for 4.5 ps, cooled it to 1400 K in 9 ps and then to 100 K, and relaxed it. r²SCAN at 500 eV (PAW, Γ point, dipole correction) then relaxed it for up to 12 steps, towards 0.12 eV/Å. Atoms tagged 0 stayed where the potentials put them, and those tagged 2 moved as one body. The undoped stacks' and crystalline oxides' values were calculated beforehand in the DFT code, with the same PAW files. A threshold shift is the vacuum step of a blank, which is the same stack with a layer of HfO₂, less this stack's.", "check_against_measurements": "This method missed its check: for six elements, differences between mean shifts were 0.32 V off, where 0.25 was allowed and predicting no change gives 0.44. That supports a large change's direction, and not its size. The other quantities are unchecked. No measured shift was compared for Zr.", "limits": "There is no silicon channel, gate metal or fixed charge, and the layer was put at the interface by hand. The potentials have no explicit long-range electrostatics. PET-MAD's energies favour large dipoles more than r²SCAN's do, so it probably exaggerates differences between layers. The slab's free faces can set its gap. The melt's height is fixed by an assumed volume for each oxide, which the added thickness mostly repeats.", "note": "This is one small glass. Its step scatters from glass to glass by 0.6 to 1.2 V, depending on the layer, so only the mean of many is a prediction. A state's shares are as the DFT code divides it among the atoms, and another division would give other shares.", "zero_of_the_shifts": "The blank only adds HfO₂ to HfO₂, which should shift nothing, yet its vacuum step lies 0.26 ± 0.05 V from that of the stack with no layer, for an unknown cause. So the zero of these shifts is unsure by about that much, and those from the blank were mostly more negative than the measured ones. This layer's mean shift is negative from the blank and positive from the stack with no layer, so the calculation doesn't show which way it moves a threshold.", "threshold_shift_of_all_cells_V": {"mean": -0.075, "standard_error": 0.065, "cells": 125, "mean_from_the_stack_with_no_layer": 0.199}, "r2SCAN": {"vacuum_step_hafnia_less_silica_eV": -1.843, "slab_gap_eV": 4.125, "highest_filled_state_shares": {"O": 0.95, "Si": 0.01, "Hf": 0.02, "Zr": 0.01}, "lowest_empty_state_shares": {"O": 0.4, "Si": 0.0, "Hf": 0.6, "Zr": 0.0}, "threshold_shift_V": 0.817, "largest_force_left_eV_per_angstrom": 0.44, "dopants": {"Zr": {"effective_coordination_number": 4.85, "oxygen_bond_angstrom": 2.05, "share_of_its_oxygens_on_Si": 0.53, "share_of_its_oxygens_on_Hf": 0.44}}, "Si_O_Si_bridges": 39, "oxygens_on_one_Si": 18, "O_O_bonds": 0}, "structure_from_the_learned_potentials": {"cell_angstrom": [10.5, 10.5, 29.0], "elements": "O Si O Si O O O O O O Si O Si O O O O Si O Si O O O Si O O Si O O O O Si Si Si O O Si O Si O O O O O O O Si Si Si O Si O Si Si O Si O O O O Si O Si Si O O O O O O Si O O Hf O O O O O O O Hf O O Hf O O Hf Hf Hf Hf O O O O O Hf O O O O O Hf O Hf Hf Hf O Hf O Hf Hf O O O Hf O Hf Hf O O O O Hf O O O O O O Hf O O Hf O O Hf O O Hf Hf O O O O Zr Zr O Zr O O Zr O O O O Zr O O O Zr O O O O O Zr Zr", "tags": "100011000101101101011011100110011111000111001110001001111000010000000100112112122211122211122211212112212121122112112112212212222112221121122211111111111111111111111111", "positions_angstrom": [[0.977, 3.04, 10.387], [8.499, 0.38, 6.349], [6.005, 5.307, 7.941], [9.253, 5.872, 6.884], [7.628, 1.921, 11.912], [6.935, 3.47, 9.808], [2.183, 1.842, 8.13], [8.112, 10.235, 7.792], [0.698, 2.908, 6.209], [6.498, 9.104, 9.505], [9.8, 2.844, 7.056], [10.313, 1.619, 12.279], [0.968, 1.843, 9.263], [5.594, 0.103, 7.322], [4.284, 4.461, 12.714], [9.232, 8.856, 9.9], [1.512, 9.627, 7.798], [7.708, 8.833, 10.569], [10.091, 1.973, 8.393], [9.236, 7.229, 9.701], [4.646, 4.423, 9.953], [7.318, 10.379, 5.337], [6.84, 1.044, 9.537], [4.912, 5.195, 11.412], [5.139, 1.873, 11.27], [7.854, 5.862, 6.051], [1.434, 7.113, 6.034], [2.288, 0.75, 12.334], [2.841, 8.369, 9.745], [1.994, 0.681, 5.769], [9.397, 4.352, 7.422], [0.614, 8.11, 12.875], [0.835, 0.448, 11.768], [0.194, 3.191, 11.835], [0.198, 9.596, 12.396], [1.881, 7.608, 12.025], [5.011, 2.874, 6.134], [5.503, 6.865, 5.834], [4.252, 7.87, 5.841], [9.679, 7.305, 13.092], [9.288, 3.965, 11.763], [0.92, 0.477, 10.143], [9.069, 6.907, 8.147], [4.816, 9.271, 5.126], [10.023, 6.231, 10.626], [1.1, 3.876, 12.972], [8.194, 3.91, 14.954], [2.5, 8.381, 8.19], [2.096, 2.129, 6.525], [8.59, 2.023, 6.326], [3.303, 7.97, 11.262], [5.71, 4.23, 5.553], [5.738, 3.947, 8.817], [2.457, 7.366, 15.143], [7.728, 7.166, 10.569], [6.64, 2.125, 10.683], [8.25, 5.364, 14.159], [1.685, 7.072, 7.654], [0.053, 6.23, 5.916], [9.991, 10.393, 6.043], [1.025, 9.971, 6.268], [4.23, 6.659, 11.228], [6.66, 10.376, 8.504], [6.28, 5.552, 6.34], [3.852, 8.416, 7.308], [5.303, 1.534, 5.252], [3.381, 3.003, 6.1], [5.571, 2.79, 7.678], [1.128, 8.597, 5.44], [2.412, 5.771, 14.983], [5.718, 0.02, 5.699], [2.946, 6.941, 5.349], [1.079, 2.5, 19.798], [4.882, 9.473, 18.306], [6.41, 9.184, 22.055], [7.725, 9.552, 11.986], [8.088, 5.343, 20.195], [6.407, 3.937, 22.056], [6.643, 0.123, 18.188], [8.16, 3.611, 23.867], [8.159, 8.863, 23.868], [4.658, 5.052, 22.349], [4.116, 1.857, 14.141], [4.63, 4.112, 16.169], [9.902, 1.311, 19.713], [9.908, 9.185, 22.051], [1.166, 1.169, 23.814], [8.158, 10.3, 22.341], [8.215, 9.194, 18.311], [2.834, 6.579, 19.726], [1.208, 3.896, 18.372], [9.912, 1.211, 21.86], [4.66, 1.169, 23.814], [2.906, 3.938, 22.056], [4.716, 0.337, 20.082], [4.384, 7.871, 19.524], [4.66, 10.299, 22.342], [3.292, 2.755, 18.667], [1.157, 3.609, 23.874], [3.822, 7.852, 14.438], [9.481, 8.249, 16.931], [6.409, 6.462, 21.865], [2.908, 7.715, 23.446], [7.886, 4.107, 16.513], [2.908, 2.462, 23.441], [9.159, 7.197, 15.149], [9.909, 2.465, 23.442], [1.077, 0.174, 16.162], [5.539, 8.769, 14.754], [1.154, 8.862, 23.868], [1.159, 5.05, 22.349], [10.008, 6.514, 19.771], [9.632, 3.111, 14.862], [2.911, 1.215, 21.854], [9.721, 2.555, 17.972], [4.634, 4.202, 18.101], [4.654, 3.609, 23.87], [6.367, 6.686, 19.682], [2.74, 1.154, 19.737], [9.912, 3.934, 22.055], [8.152, 1.172, 23.812], [1.208, 5.275, 20.273], [1.165, 6.422, 23.818], [1.157, 10.301, 22.341], [1.065, 0.032, 20.232], [2.913, 6.465, 21.862], [2.907, 9.19, 22.059], [9.908, 6.461, 21.864], [8.161, 6.421, 23.82], [8.257, 2.55, 20.005], [6.613, 1.35, 19.776], [6.407, 1.212, 21.856], [4.66, 8.859, 23.868], [6.41, 7.713, 23.446], [1.285, 3.144, 16.479], [6.383, 5.399, 18.225], [9.909, 7.717, 23.444], [9.976, 5.081, 18.391], [2.781, 5.294, 18.18], [6.407, 2.464, 23.439], [8.161, 5.051, 22.347], [4.659, 6.418, 23.824], [2.871, 10.174, 18.33], [6.492, 5.298, 11.819], [6.983, 3.008, 14.318], [8.069, 4.021, 18.486], [7.868, 0.583, 13.308], [1.102, 7.703, 19.239], [4.994, 3.526, 14.32], [1.067, 8.047, 14.461], [8.446, 7.801, 19.702], [4.222, 0.665, 12.532], [4.895, 9.51, 16.375], [8.22, 10.469, 20.18], [7.248, 7.849, 15.043], [8.819, 0.499, 15.062], [0.99, 4.392, 14.902], [5.967, 10.457, 13.742], [4.11, 9.197, 11.934], [9.838, 0.03, 18.082], [1.148, 9.272, 17.546], [2.286, 7.914, 16.664], [6.468, 8.12, 18.214], [4.635, 5.352, 20.158], [6.126, 2.898, 18.646], [10.291, 5.719, 15.695], [10.136, 1.489, 16.22], [8.438, 5.684, 12.025]]}, "structure_after_r2SCAN": {"cell_angstrom": [10.5, 10.5, 29.0], "elements": "O Si O Si O O O O O O Si O Si O O O O Si O Si O O O Si O O Si O O O O Si Si Si O O Si O Si O O O O O O O Si Si Si O Si O Si Si O Si O O O O Si O Si Si O O O O O O Si O O Hf O O O O O O O Hf O O Hf O O Hf Hf Hf Hf O O O O O Hf O O O O O Hf O Hf Hf Hf O Hf O Hf Hf O O O Hf O Hf Hf O O O O Hf O O O O O O Hf O O Hf O O Hf O O Hf Hf O O O O Zr Zr O Zr O O Zr O O O O Zr O O O Zr O O O O O Zr Zr", "tags": "100011000101101101011011100110011111000111001110001001111000010000000100112112122211122211122211212112212121122112112112212212222112221121122211111111111111111111111111", "positions_angstrom": [[1.058, 2.949, 10.328], [8.499, 0.38, 6.349], [6.005, 5.307, 7.941], [9.253, 5.872, 6.884], [8.061, 1.524, 11.471], [7.017, 3.461, 9.748], [2.183, 1.842, 8.13], [8.112, 10.235, 7.792], [0.698, 2.908, 6.209], [6.554, 9.083, 9.497], [9.8, 2.844, 7.056], [10.603, 1.53, 12.331], [0.961, 1.761, 9.226], [5.594, 0.103, 7.322], [4.094, 4.502, 12.614], [9.199, 8.75, 10.022], [1.512, 9.627, 7.798], [7.651, 8.699, 10.628], [10.091, 1.973, 8.393], [9.194, 7.146, 9.709], [4.637, 4.316, 9.944], [7.318, 10.379, 5.337], [6.36, 1.046, 9.53], [4.885, 5.138, 11.363], [5.545, 2.12, 11.694], [7.854, 5.862, 6.051], [1.434, 7.113, 6.034], [2.486, 0.475, 11.936], [2.949, 8.444, 9.738], [1.994, 0.681, 5.769], [9.397, 4.352, 7.422], [0.776, 7.943, 12.822], [0.92, 0.288, 11.669], [0.287, 3.082, 11.761], [0.348, 9.451, 12.392], [2.002, 7.472, 11.89], [5.011, 2.874, 6.134], [5.503, 6.865, 5.834], [4.252, 7.87, 5.841], [9.845, 7.113, 12.984], [9.32, 3.767, 11.682], [0.779, 0.375, 10.053], [9.069, 6.907, 8.147], [4.816, 9.271, 5.126], [9.975, 6.061, 10.537], [1.184, 3.935, 12.772], [8.33, 3.576, 14.708], [2.5, 8.381, 8.19], [2.096, 2.129, 6.525], [8.59, 2.023, 6.326], [3.431, 7.918, 11.22], [5.71, 4.23, 5.553], [5.738, 3.947, 8.817], [2.686, 7.051, 15.023], [7.671, 7.019, 10.544], [6.832, 2.103, 10.648], [8.285, 5.061, 13.987], [1.685, 7.072, 7.654], [0.053, 6.23, 5.916], [9.991, 10.393, 6.043], [1.025, 9.971, 6.268], [4.406, 6.652, 11.054], [6.66, 10.376, 8.504], [6.28, 5.552, 6.34], [3.852, 8.416, 7.308], [5.303, 1.534, 5.252], [3.381, 3.003, 6.1], [5.571, 2.79, 7.678], [1.128, 8.597, 5.44], [2.544, 5.461, 15.038], [5.718, 0.02, 5.699], [2.946, 6.941, 5.349], [1.199, 2.209, 19.472], [5.018, 9.167, 17.742], [6.539, 8.918, 21.69], [7.522, 9.305, 12.088], [8.219, 5.067, 19.856], [6.536, 3.671, 21.691], [6.737, -0.148, 17.784], [8.289, 3.345, 23.502], [8.289, 8.597, 23.503], [4.787, 4.786, 21.985], [3.981, 1.897, 13.911], [4.918, 3.904, 15.784], [10.018, 1.021, 19.365], [10.038, 8.92, 21.687], [1.295, 0.903, 23.45], [8.287, 10.034, 21.977], [8.314, 8.928, 17.971], [2.983, 6.344, 19.352], [1.411, 3.64, 18.108], [10.041, 0.945, 21.496], [4.789, 0.903, 23.449], [3.035, 3.672, 21.692], [4.839, 0.06, 19.745], [4.518, 7.614, 19.101], [4.789, 10.033, 21.978], [3.418, 2.533, 18.346], [1.286, 3.343, 23.51], [4.025, 7.331, 14.198], [9.477, 7.949, 16.614], [6.538, 6.196, 21.5], [3.037, 7.449, 23.081], [7.946, 3.714, 16.239], [3.037, 2.196, 23.077], [9.131, 6.898, 14.918], [10.038, 2.199, 23.078], [1.216, -0.13, 15.836], [5.595, 8.497, 14.082], [1.284, 8.596, 23.504], [1.288, 4.784, 21.984], [10.121, 6.237, 19.405], [9.785, 2.85, 14.609], [3.04, 0.949, 21.49], [9.763, 2.218, 17.669], [4.804, 3.96, 17.723], [4.784, 3.343, 23.505], [6.486, 6.434, 19.315], [2.903, 0.899, 19.38], [10.041, 3.668, 21.691], [8.281, 0.906, 23.447], [1.353, 5.015, 19.913], [1.294, 6.156, 23.454], [1.287, 10.036, 21.976], [1.227, -0.259, 19.843], [3.042, 6.199, 21.497], [3.036, 8.924, 21.695], [10.038, 6.195, 21.5], [8.29, 6.155, 23.455], [8.355, 2.245, 19.705], [6.698, 1.043, 19.408], [6.536, 0.946, 21.491], [4.789, 8.593, 23.503], [6.539, 7.447, 23.082], [1.381, 2.838, 16.258], [6.533, 5.14, 17.878], [10.038, 7.451, 23.079], [10.108, 4.762, 18.077], [2.952, 5.036, 17.842], [6.536, 2.198, 23.075], [8.29, 4.785, 21.982], [4.788, 6.153, 23.459], [3.053, 9.993, 17.922], [6.442, 5.066, 11.891], [7.193, 2.634, 13.966], [8.2, 3.702, 18.206], [7.811, 0.594, 13.227], [1.207, 7.432, 18.894], [5.163, 3.424, 13.896], [1.34, 7.798, 14.352], [8.552, 7.515, 19.35], [4.339, 0.662, 12.454], [5.075, 9.149, 15.838], [8.326, 10.182, 19.81], [7.263, 7.568, 14.495], [8.868, 0.278, 14.859], [1.106, 4.173, 14.736], [5.937, 10.517, 13.67], [4.32, 9.007, 12.09], [10.003, -0.291, 17.753], [1.352, 9.048, 17.286], [2.624, 7.69, 16.524], [6.602, 7.837, 17.819], [4.769, 5.102, 19.802], [6.221, 2.634, 18.359], [10.351, 5.468, 15.448], [10.286, 1.201, 15.94], [8.456, 5.472, 11.913]]}, "run_times": ["melt and quench of 2 cells with the learned potential PET-MAD, 64 runs (168 atoms): 2,068 to 5,684 s each on 4 vCPUs (AMD EPYC, Intel Xeon).", "r²SCAN relaxation, 127 runs (168 atoms): 86 to 1,013 s each on 16 vCPUs (AMD EPYC, Intel Xeon).", "HSE06 single point, 4 runs (168 atoms): 453 to 601 s each on 16 vCPUs (AMD EPYC)."]}